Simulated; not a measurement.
{"formula": "C8H5F", "space_group": "P2_1", "property": "relaxed structure and formation energy", "method": {"name": "r²SCAN+rVV10", "program": "dft", "known_error": "On molecular and organic crystals with hydrogen in our tests, none with a Hubbard U, it put 14 formation energies 0.1 eV per atom below their measured enthalpies, and made volumes 5% too small, on average. Its competing phases and elements may have used any of our builds. Put on one zero, their energies agreed within 0.13 meV per atom in nine of ten, but about one magnetic run in fifty ended in another state."}, "notes": ["The hull is built from a list of measured and predicted phases of these elements, in the same method. Most of those were relaxed by a learned potential and then loosely by DFT, which in a few left the potential's cell as it was.", "The formation energy leaves out zero-point energy, which matters with so much hydrogen.", "The cohesive energy is relative to free atoms, and not to free molecules.", "An organic compound can lie far above the hull and still keep, since its bonds change only over high barriers.", "A label such as C1 counts that element's sites, in the structure's order.", "The formation energy is relative to graphite, H₂ molecules and F₂ molecules.", "Our list of phases has no other structure of this formula, so none was compared.", "In a crystal of molecules, the gap in r²SCAN+rVV10 was typically 35 to 45% narrower than by G₀W₀ in our tests."], "values": {"formation_energy_eV_per_atom": 0.022, "energy_above_hull_meV_per_atom": 353, "cohesive_energy_eV_per_atom": 5.28, "band_gap_eV": 3.65, "gap_is_direct": false, "least_direct_gap_eV": 3.84, "density_g_per_cm3": 1.38, "volume_Å3_per_atom": 10.36, "magnetic_order": "none", "dimensions_of_bonding": 0, "is_polar": true, "nearest_neighbours_Å": {"C–H": 1.07, "C–C": 1.21, "C–F": 1.35}, "neighbours": {"C1, C3, C6 and C7": "1 H at 1.08 Å and 2 C at 1.38 to 1.40 Å (C–C–C 118 to 121°)", "C2": "3 C (2 at 1.40 and 1 at 1.42 Å)", "C4": "1 F at 1.35 Å and 2 C at 1.38 Å", "C5": "2 C at 1.21 and 1.42 Å (179° apart)", "C8": "1 H at 1.07 Å and 1 C at 1.21 Å", "H1, H2, H3, H4 and H5": "1 C at 1.07 to 1.08 Å", "F": "1 C at 1.35 Å"}, "lowest_mixture_of_other_formulas": [{"formula": "C", "share_of_atoms": 0.5}, {"formula": "CH4", "space_group": "I-43m", "share_of_atoms": 0.357, "formation_energy_eV_per_atom": -0.258, "structure_is_from": "the Materials Project"}, {"formula": "HF", "space_group": "Cmc2_1", "share_of_atoms": 0.143, "formation_energy_eV_per_atom": -1.678, "structure_is_from": "our own calculations"}], "energy_above_that_mixture_meV_per_atom": 353}, "measured": ["Measured at 90 K: a = 3.868 Å, b = 5.941 Å, c = 13.486 Å and β = 98.09° (Dikundwar et al., Crystal Growth & Design, 2011; COD 4510939). The relaxed volume is 5.4% smaller. In the measured cell, the relaxed fractional coordinates put every atom but H within 0.07 Å of its measured place, and every H within 0.24 Å. A measured place of H is often rough, above all where it was found with X-rays, which hardly see H and put it too near the atom that it is bonded to.", "Measured: volume 10.87 Å³/atom (90 K, diffraction).", "Measured: volume 10.96 Å³/atom (90 K, diffraction)."], "structure": {"cell": {"a": 3.766, "b": 5.793, "c": 13.428, "beta": 97.89}, "sites": [["C", "2a", 0.0417, 0, 0.1897], ["C", "2a", 0.0591, 0.0548, 0.2921], ["C", "2a", 0.0772, 0.7662, 0.6794], ["C", "2a", 0.1101, 0.6593, 0.8798], ["C", "2a", 0.2179, 0.8972, 0.3661], ["C", "2a", 0.2299, 0.9203, 0.752], ["C", "2a", 0.2484, 0.8685, 0.8536], ["C", "2a", 0.3547, 0.7622, 0.4284], ["H", "2a", 0.0617, 0.8086, 0.6004], ["H", "2a", 0.1464, 0.8387, 0.1651], ["H", "2a", 0.3358, 0.0825, 0.7287], ["H", "2a", 0.3664, 0.9856, 0.9117], ["H", "2a", 0.4743, 0.6393, 0.4822], ["F", "2a", 0.1235, 0.6082, 0.9785]], "relaxed_in": "r²SCAN+rVV10", "before_relaxation": {"source": "a measured one from the Crystallography Open Database", "space_group": "P2_1", "cell": {"a": 3.868, "b": 5.941, "c": 13.486, "beta": 98.09}, "sites": [["C", "2a", 0.0345, 0, 0.1896], ["C", "2a", 0.0573, 0.0483, 0.2909], ["C", "2a", 0.0697, 0.7552, 0.6811], ["C", "2a", 0.1103, 0.6487, 0.8797], ["C", "2a", 0.2203, 0.8935, 0.3646], ["C", "2a", 0.2199, 0.9075, 0.7521], ["C", "2a", 0.2476, 0.8545, 0.8535], ["C", "2a", 0.3539, 0.7647, 0.426], ["H", "2a", 0.0532, 0.7915, 0.6135], ["H", "2a", 0.1198, 0.8637, 0.1692], ["H", "2a", 0.3022, 0.0449, 0.7322], ["H", "2a", 0.3538, 0.9528, 0.9022], ["H", "2a", 0.4583, 0.6641, 0.474], ["F", "2a", 0.1363, 0.6049, 0.9791]]}}, "notes_on_the_results": {"notes": ["DFT reaches this structure both by itself and after a learned potential has taken the relaxation's first steps. No distortion of lower symmetry was looked for, except any that an order of spins or orbitals brings, so the crystal may be unstable against one.", "Its volume ends 5% smaller than in the measured structure from which it began. The calculation leaves out thermal and zero-point expansion.", "The strongest bonds, judged by their lengths, form separate C₈H₅F groups, and the shortest contact between those is H–F at 2.36 Å. Between atoms other than H it is F–F at 3.12 Å.", "No moments survive from a start with parallel spins.", "The band gap is indirect, from a point near k = (0, 0.39, 0) to a point near k = (0.5, 0.32, 0). The least direct gap lies at a point near k = (0, 0.22, 0). Here k is in the reciprocal axes of the conventional cell."]}, "run_times": {"relaxation_and_ground_state": ["The learned potential PET-MAD, first guess at the structure, which DFT may not use (28 atoms): 17 s on 4 vCPUs (Intel Xeon).", "r²SCAN+rVV10 single point, 2 runs (28 atoms, spin-polarised): 11 s (30 k-points) and 14 s (36 k-points) on 16 vCPUs (Intel Xeon).", "r²SCAN+rVV10 relaxation, 4 runs (28 atoms): from 7 s (24 k-points, 10 steps) to 38 s (30 k-points, 13 steps) on 16 vCPUs, summing to 72 s.", "r²SCAN+rVV10 single point with band energies, 3 runs (28 atoms, 32 k-points): from 10 s (bands at 17 k-points) to 17 s (bands at 94 k-points) on 16 vCPUs (Intel Xeon), summing to 38 s.", "Together these used 37 vCPU-minutes."]}}